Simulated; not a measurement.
{"formula": "Sc6CS5", "space_group": "C2/m", "property": "optical response and colour of a metal", "method": {"name": "r²SCAN", "program": "dft", "known_error": "In our tests on 21 metals, its reflectance near 633 nm missed the measured one by 4 percentage points in the median, but by 19 to 28 in copper, TiN and AuAl₂, and in an earlier test by 38 in VN."}, "notes": ["The spectrum is that of independent particles, without local fields or spin–orbit coupling. The free electrons' damping isn't calculated, but taken as 0.1 eV. The transitions between bands are smeared by 0.1 eV, and their lifetimes, which would smooth peaks and dips, are left out.", "A reflectance is a flat surface's at normal incidence, and the colour is that of its mirror reflection in daylight. They and ε are means over polarisations. The film is free-standing and has that mean ε, and the sunlight is AM1.5G. The sphere is far smaller than the wavelength, and a value for a range is a mean over photon energy. The dip is the lowest clear local minimum from 390 to 750 nm, and its place is only rough.", "The lowest plasmon is taken as the first energy at which ε₁ rises through zero with an ε₂ under 2, or under 5 if that zero is sharp. The strongest peak of energy loss can lie far higher. Over 8 eV ε₁ often grazes zero, so the plasmon can be many eV wide, and another zero could have counted. Its energy hasn't been tested against measurement."], "values": {"unscreened_plasma_energy_of_free_electrons_eV": 4.0, "least_unscreened_plasma_energy_over_polarisations_eV": 3.83, "polarisation_of_plasmon_and_onset": "none, as they are those of the mean ε", "lowest_plasmon_eV": 11.87, "interband_onset_eV": null, "reflectance_percent": {"450 nm": 19, "550 nm": 15, "633 nm": 33, "650 nm": 37}, "permittivity_at_633_nm": {"ε1": -0.87, "ε2": 3.4}, "dip_in_reflectance": {"wavelength_nm": 500, "reflectance_percent": 12}, "interband_ε2": {"0.5 eV": 24, "0.75 eV": 20, "1 eV": 16, "1.25 eV": 7.7, "1.5 eV": 4.7, "2 eV": 3.1, "3 eV": 4.1, "5 eV": 8.3}, "plasmonic_quality_−ε1/ε2_at_633_nm": 0.26, "colour_CIELAB": {"L*": 50, "a*": 22, "b*": 1, "C*": 22}, "sunlight_absorbed_by_an_opaque_piece_percent": 52, "daylight_through_a_10_nm_film_percent": 75, "width_of_hyperbolic_range_eV": 0.0, "absorption_of_a_small_sphere_in_water_um2_per_um3": {"400 to 700 nm": 22, "700 to 1350 nm": 18}, "mean_interband_ε2_from_800_to_2500_nm": 14}, "structure": {"cell": {"a": 6.299, "b": 10.903, "c": 6.297, "beta": 109.45}, "sites": [["Sc", "4i", 0.2239, 0, 0.7721], ["Sc", "8j", 0.2254, 0.1501, 0.2264], ["C", "2a", 0, 0, 0], ["S", "2d", 0, 0.5, 0.5], ["S", "4g", 0, 0.3337, 0], ["S", "4h", 0, 0.1717, 0.5]], "relaxed_in": "r²SCAN", "starting_structure": "a calculated one from the Alexandria database"}, "ground_state": {"method": "r²SCAN", "program": "dft", "energy_above_hull_meV_per_atom": 0, "magnetic_order": "none"}, "notes_on_the_results": {"notes": ["The free electrons' plasma energy is 4.00 eV (4.1 nearly perpendicular to the bc plane, 4.0 along b and 3.8 at 6° from c). The mean ε₁ first rises through zero at 2.07 eV, but with an ε₂ of 3.1 that is too damped to count as a plasmon. With such a loss a zero counts only if its width is under a fifth of its energy, and this one's width is 0.84 eV. The lowest zero that is sharp, or has little loss, is the plasmon at 11.87 eV.", "Up to 8 eV, the mean ε₂ of the transitions between bands has a local peak of 8.5 at 5.1 eV. It is already over 1 at 0.3 eV, the lowest energy that is looked at, so no onset is given. A clear window, in which it stays under 1 just above the plasmon, is looked for only where the plasmon lies under 5 eV.", "Between 0.5 and 5 eV, a small sphere of it in water absorbs with its most prominent peak at 1.77 eV, where its cross-section for each volume is 46 μm² per μm³ and ε is −2.8 + 3.2i for the polarisation that absorbs most. The sphere's plasmon needs ε₁ near −3.5 and a small ε₂.", "From 2.03 eV to 2.11 eV, ε₁ is negative for one polarisation and positive for another. But to count as hyperbolic it has to be larger in size than ε₂ in both, and no such range is 0.05 eV wide. Within that stretch it comes nearest at 2.07 eV, where ε is −0.37 + 3.1i at 18° from c and 0.32 + 3.3i at 38° from a."]}, "run_times": {"this_property": ["r²SCAN single point with independent-particle optics (12 atoms, 288 k-points, 144-point k-mesh for the optics, 143 bands, k·p interpolation between the k-points): 40 s on 16 vCPUs (AMD EPYC)."]}}